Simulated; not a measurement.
{"material": "amorphous Nb₅₈La₄₂ oxide", "family": "optical oxide films and glasses", "design": {"base": "Nb", "second": "La", "second_percent": 42, "third": null, "third_percent": 0, "fourth": null, "fourth_percent": 0}, "nominal_atomic_percent": {"La": 13.64, "Nb": 18.83, "O": 67.53}, "method": "The learned potential PET-MAD-S 1.6 cooled 6 melts of about 98 atoms (starting temperature 3700 to 4300 K) at 81 to 94 K/ps, with its pressure corrected to DFT's, to 45% of their starting temperature, and then to 300 K in a few ps. r²SCAN+rVV10 then relaxed each glass's atoms and volume at 0 K. Springs kept the hot anions from pairing. So fast a quench leaves more disorder than a real glass has, and the composition may really crystallise or unmix. VASP then calculated the cells in r²SCAN+rVV10 at one k-point, without spin. A cell counts as relaxed if no force is over 0.15 eV/Å. A learned potential proposes how the ions follow a strain or a field, and directions in which it slides are pinned. That can leave one cell's modulus a fifth too high. The moduli are Voigt's averages, an upper bound. Neighbours are counted within 1.32 times the cation's usual distance to its three nearest anions, and their means are over the cations. The mean bond length averages each kind of bond's median. The formation energy is from the elements' crystals and molecules, whose runs had their own cutoff and k-meshes, with no correction. The electrons' responses are plain r²SCAN's. The spectrum is of independent electrons on a finer mesh, with the empty bands raised by HSE06's shift. Tauc's line is fitted where α is 30,000 to 200,000 per cm, and no gap is given where it ends well below the cells' lowest transitions. The index is at 633 nm, from ε∞ in a finite field, with that spectrum's dispersion.", "check_against_measurements": {"summary": "Against measurements on dense films and bulk glasses of oxides and oxynitrides, this method's mean error, and its root-mean-square error in a change, were: density 1% low and 5% (45 cases); Young's modulus 18% low and 21% (29 cases); index 1% high and 3% (34 cases); dielectric constant κ 3% low and 37% (76 cases); Tauc gap 13% low and 23% (31 cases, and 1 with no value). Over amorphous materials of all sorts, they were 1% high and 2% for 50 bond lengths, and 1% high and 13% for 53 coordination numbers. No formation energy or thermal conductivity was compared.", "properties": {"density": {"bar": "met", "least_change_taken_as_resolved": "12%"}, "Young's modulus": {"bar": "missed, with an error in a change of 21% (23% among films), against a bar of 11% and 64% for predicting no change", "least_change_taken_as_resolved": "26%"}, "refractive index": {"bar": "missed, with an error in a change of 4.1% among films, against a bar of 3.5% and 19% for predicting no change", "least_change_taken_as_resolved": "7%"}, "dielectric constant κ": {"bar": "missed, with an error in a change of 37% (45% among films), against a bar of 15% and 90% for predicting no change", "least_change_taken_as_resolved": "57%"}, "Tauc gap": {"bar": "missed, with an error in a change of 23%, against a bar of 9% and 39% for predicting no change", "least_change_taken_as_resolved": "26%"}, "mean bond length": {"bar": "missed, with an error in a change of 2.7% among films, against a bar of 2% and 22% for predicting no change", "least_change_taken_as_resolved": "4%"}, "mean coordination number": {"bar": "missed, with an error in a change of 13% (15% among films), against a bar of 10% and 69% for predicting no change", "least_change_taken_as_resolved": "17%"}}}, "known_limit": "In the comparison with measurements, five of nine films with much La or Zr had a calculated κ of 1.6 to 1.8 times the measured one, though two of LaLuO₃ had a third too little. So a rise in κ that comes from adding either may not be real.", "density_g_per_cm3": {"mean": 5.262, "standard_error": 0.074, "cells": 6}, "youngs_modulus_gpa": {"mean": 66.804, "standard_error": 4.751, "cells": 6}, "refractive_index": {"mean": 2.071, "standard_error": 0.013, "cells": 4}, "static_dielectric_constant": {"mean": 22.62, "standard_error": 1.129, "cells": 4}, "tauc_gap_ev": {"mean": 4.618, "standard_error": 0.031, "cells": 4}, "mean_coordination": {"mean": 6.411, "standard_error": 0.098, "cells": 6}, "mean_bond_length_angstrom": {"mean": 2.234, "standard_error": 0.005, "cells": 6}, "formation_energy_ev_per_atom": {"mean": -3.267, "standard_error": 0.007, "cells": 6}, "reuss_lower_bound_on_youngs_modulus_gpa": 54.892, "neighbours": {"La": {"O": {"number": 7.704, "median_distance_angstrom": 2.512}}, "Nb": {"O": {"number": 5.468, "median_distance_angstrom": 1.948}}, "O": {"La": {"number": 1.564, "median_distance_angstrom": 2.512}, "Nb": {"number": 1.521, "median_distance_angstrom": 1.948}}}, "spectrum": {"note": "Near and below the gap it includes the defect states that so fast a quench leaves.", "photon_energy_ev": [3.6, 4.1, 4.6, 5.1, 5.6, 6.1, 6.6, 7.1, 7.6], "epsilon_2": [0.0, 0.0, 0.039, 0.551, 2.044, 3.877, 4.94, 5.156, 4.747]}, "notes_on_the_results": {"remarks": ["HSE06's highest filled and lowest empty levels at Γ, which may be a defect's, lie 4.75, 4.22, 4.31, 4.22 eV apart in the cells. It puts the six levels on each side of the gap 1.08 eV further apart, on average, than r²SCAN does.", "Tauc's line is fitted to the cells' mean r²SCAN spectrum of independent electrons, raised by that much, where α is 30,000 to 200,000 cm⁻¹. α first reaches 10,000 cm⁻¹ at 4.80 eV and 100,000 cm⁻¹ at 5.30 eV.", "The cells' own indices are 2.102, 2.040, 2.065, 2.075, and those cells' mean density is 5.177 g/cm³."]}, "run_times": ["melt and quench on the learned potential PET-MAD-S 1.6 (with VASP's single points, to correct its pressure), 6 runs (98 to 99 atoms): 4,306 to 5,817 s each on 4 vCPUs (AMD EPYC, Intel Xeon).", "r²SCAN+rVV10 relaxation in VASP, 6 runs (98 to 99 atoms): 620 to 1,667 s each on 16 vCPUs (AMD EPYC, Intel Xeon).", "r²SCAN response to a field in VASP, 4 runs (98 to 99 atoms): 2,104 to 5,361 s each on 16 vCPUs (AMD EPYC, Intel Xeon).", "r²SCAN+rVV10 force constants in VASP, 4 runs (98 to 99 atoms): 882 to 1,532 s each on 16 vCPUs (AMD EPYC, Intel Xeon).", "r²SCAN+rVV10 elastic constants in VASP, 6 runs (98 to 99 atoms): 1,199 to 1,968 s each on 16 vCPUs (AMD EPYC, Intel Xeon).", "HSE06 levels in VASP, 4 runs (98 to 99 atoms): 277 to 395 s each on 16 vCPUs (AMD EPYC, Intel Xeon).", "r²SCAN optical spectrum in VASP, 4 runs (98 to 99 atoms): 899 to 1,698 s each on 16 vCPUs (AMD EPYC, Intel Xeon).", "r²SCAN response to a field in VASP (again, by damped steps, as the Born charges had missed their sum rule), 2 runs (98 to 99 atoms): 2,853 to 5,735 s each on 16 vCPUs (AMD EPYC, Intel Xeon)."]}